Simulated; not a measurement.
{"material": "amorphous SiO₂/largely crystalline HfO₂ with an oxide layer of 50% Ba and 50% Bi", "family": "dipole layers between amorphous silica and largely crystalline hafnia", "design": {"dopant": "Ba", "codopant": "Bi", "share": 50}, "added_cations_1e14_per_cm2": {"Ba": 3.63, "Bi": 3.63}, "method": "Learned potentials made this structure. NEP89 quenched the two films, and PET-MAD relaxed them, and then, with every mass set to 25 u, melted the middle of the stack at 5000 K, held it at 3200 K for 4.5 ps, cooled it to 1400 K in 9 ps and then to 100 K, and relaxed it. r²SCAN at 500 eV (PAW, Γ point, dipole correction) then relaxed it for up to 12 steps, towards 0.12 eV/Å. Atoms tagged 0 stayed where the potentials put them, and those tagged 2 moved as one body. The undoped stacks' and crystalline oxides' values were calculated beforehand in the DFT code, with the same PAW files. A threshold shift is the vacuum step of a blank, which is the same stack with a layer of HfO₂, less this stack's.", "check_against_measurements": "This method missed its check: for six elements, differences between mean shifts were 0.32 V off, where 0.25 was allowed and predicting no change gives 0.44. That supports a large change's direction, and not its size. The other quantities are unchecked. No measured shift was compared for Ba. No measured shift was compared for Bi.", "limits": "There is no silicon channel, gate metal or fixed charge, and the layer was put at the interface by hand. The potentials have no explicit long-range electrostatics. PET-MAD's energies favour large dipoles more than r²SCAN's do, so it probably exaggerates differences between layers. The slab's free faces can set its gap. The melt's height is fixed by an assumed volume for each oxide, which the added thickness mostly repeats.", "note": "This is one small glass. Its step scatters from glass to glass by 0.6 to 1.2 V, depending on the layer, so only the mean of many is a prediction. A state's shares are as the DFT code divides it among the atoms, and another division would give other shares.", "zero_of_the_shifts": "The blank only adds HfO₂ to HfO₂, which should shift nothing, yet its vacuum step lies 0.26 ± 0.05 V from that of the stack with no layer, for an unknown cause. So the zero of these shifts is unsure by about that much, and those from the blank were mostly more negative than the measured ones.", "threshold_shift_of_all_cells_V": {"mean": -1.156, "standard_error": 0.077, "cells": 127, "mean_from_the_stack_with_no_layer": -0.893}, "r2SCAN": {"vacuum_step_hafnia_less_silica_eV": -0.658, "slab_gap_eV": 3.818, "highest_filled_state_shares": {"Si": 0.05, "O": 0.95, "Hf": 0.0, "Ba": 0.01, "Bi": 0.0}, "lowest_empty_state_shares": {"Si": 0.02, "O": 0.47, "Hf": 0.09, "Ba": 0.03, "Bi": 0.39}, "threshold_shift_V": -1.317, "largest_force_left_eV_per_angstrom": 0.094, "dopants": {"Ba": {"effective_coordination_number": 6.13, "oxygen_bond_angstrom": 2.728, "share_of_its_oxygens_on_Si": 0.91, "share_of_its_oxygens_on_Hf": 0.09}, "Bi": {"effective_coordination_number": 3.98, "oxygen_bond_angstrom": 2.208, "share_of_its_oxygens_on_Si": 0.31, "share_of_its_oxygens_on_Hf": 0.75}}, "Si_O_Si_bridges": 42, "oxygens_on_one_Si": 12, "O_O_bonds": 0}, "structure_from_the_learned_potentials": {"cell_angstrom": [10.5, 10.5, 30.0], "elements": "Si Si O O O Si O Si Si O O Si O O Si O O O O O O Si O O Si Si Si Si O O O Si O O O O Si O Si O O O O O Si O O O Si O O Si O Si O O Si O O O Si O Si O O O O O Si O Si O O O O Hf O Hf O Hf O O Hf O Hf Hf O O Hf O O O Hf O Hf O Hf O O O Hf O Hf O Hf Hf O Hf O O O O O O O O O O O O Hf O O O O Hf Hf O O Hf O O O Hf Hf Hf O Hf O O Hf O O O O O Ba Bi O Ba Bi O O Bi O O O Ba Bi O Ba O", "tags": "011011000100011110110110101111011001110111111100100100111010000011000100212111112222122221121212211111221112212111212121221212121222212221112211111111111111111111", "positions_angstrom": [[5.265, 9.789, 6.385], [7.42, 5.908, 9.418], [3.799, 5.641, 15.651], [4.364, 3.748, 6.79], [8.529, 5.378, 10.54], [1.205, 4.073, 12.814], [2.082, 4.79, 7.44], [4.171, 7.804, 8.398], [0.012, 1.104, 7.112], [1.619, 0.093, 13.641], [4.382, 6.175, 8.118], [0.307, 8.926, 6.12], [2.952, 1.602, 7.595], [7.914, 3.639, 13.016], [9.471, 9.426, 10.991], [0.216, 4.401, 11.605], [3.288, 6.511, 11.536], [5.263, 8.869, 7.762], [6.296, 2.745, 11.039], [0.463, 9.316, 11.606], [6.665, 4.502, 8.91], [1.454, 9.149, 12.849], [1.771, 2.945, 9.323], [0.81, 10.486, 6.224], [8.293, 0.05, 13.274], [8.231, 9.89, 6.357], [0.592, 6.581, 14.61], [4.0, 7.988, 11.515], [2.709, 3.949, 12.196], [9.683, 0.892, 13.19], [0.596, 0.721, 8.61], [4.877, 4.857, 14.709], [8.881, 2.811, 10.684], [3.448, 6.298, 5.749], [4.139, 8.991, 5.459], [7.287, 1.075, 12.479], [0.476, 1.199, 14.093], [4.841, 5.195, 13.053], [2.056, 1.378, 8.928], [2.934, 8.98, 12.264], [9.306, 8.147, 9.971], [8.806, 0.151, 10.308], [6.492, 6.966, 10.121], [4.52, 3.24, 14.692], [9.659, 4.212, 10.388], [1.042, 2.65, 13.591], [1.498, 8.148, 5.329], [10.365, 4.466, 8.917], [7.727, 2.593, 11.851], [6.758, 9.815, 5.698], [2.825, 8.132, 7.54], [5.708, 3.554, 9.772], [8.307, 6.558, 8.21], [2.994, 7.885, 5.932], [3.994, 8.319, 9.901], [2.89, 0.728, 10.117], [3.854, 5.034, 11.786], [8.932, 0.849, 6.749], [9.491, 6.429, 14.805], [9.318, 9.075, 5.431], [3.603, 5.219, 7.01], [0.397, 2.699, 7.001], [4.455, 2.186, 7.396], [5.073, 0.924, 6.559], [4.485, 4.38, 10.447], [8.489, 9.161, 12.395], [5.297, 2.321, 8.795], [10.45, 8.149, 7.539], [1.056, 3.74, 8.11], [5.386, 8.37, 12.162], [9.045, 8.014, 8.368], [8.076, 9.159, 7.79], [2.123, 5.735, 24.611], [9.319, 8.783, 17.147], [9.119, 5.735, 24.608], [9.166, 8.682, 19.381], [3.267, 7.224, 18.518], [3.837, 6.02, 20.535], [3.9, 4.762, 18.95], [7.374, 0.812, 20.529], [9.112, 2.925, 24.667], [2.118, 0.484, 24.617], [0.37, 1.776, 24.245], [0.374, 0.523, 22.662], [8.987, 3.398, 19.194], [9.125, 9.614, 23.148], [9.124, 0.486, 24.619], [0.369, 3.249, 22.859], [3.871, 7.024, 24.243], [9.282, 4.66, 20.803], [5.525, 4.662, 21.011], [5.62, 8.174, 24.67], [7.368, 6.098, 20.514], [5.616, 0.484, 24.604], [2.695, 5.668, 17.299], [7.378, 0.517, 22.661], [2.122, 4.362, 23.14], [1.084, 5.129, 18.765], [2.132, 4.617, 21.006], [7.26, 4.695, 19.123], [5.636, 3.372, 19.249], [5.636, 9.878, 20.877], [9.116, 4.36, 23.141], [7.357, 5.771, 22.661], [0.44, 6.076, 20.532], [3.842, 0.748, 20.517], [1.023, 7.963, 13.863], [5.614, 4.364, 23.144], [2.123, 2.927, 24.668], [5.531, 3.133, 17.217], [2.121, 8.177, 24.669], [9.071, 1.933, 20.793], [2.11, 9.887, 21.055], [3.618, 9.924, 18.981], [7.375, 8.495, 22.858], [9.117, 9.909, 21.031], [5.616, 5.732, 24.622], [7.566, 10.04, 18.949], [3.859, 0.515, 22.656], [0.336, 7.505, 18.985], [5.621, 9.606, 23.14], [5.613, 2.925, 24.668], [9.16, 7.172, 20.84], [3.872, 8.491, 22.85], [9.24, 4.15, 17.309], [3.866, 1.775, 24.237], [2.112, 3.356, 19.313], [3.868, 3.239, 22.843], [5.525, 7.152, 20.461], [7.37, 7.024, 24.245], [0.374, 8.495, 22.848], [0.375, 5.772, 22.656], [7.363, 3.245, 22.849], [0.331, 0.904, 20.581], [0.374, 7.028, 24.239], [2.122, 9.613, 23.142], [3.875, 5.768, 22.659], [2.024, 8.707, 19.402], [7.403, 2.187, 18.91], [6.368, 5.306, 15.063], [7.366, 1.778, 24.239], [9.126, 8.175, 24.671], [2.154, 7.229, 20.847], [2.118, 1.897, 20.802], [0.152, 1.078, 15.645], [5.61, 1.9, 20.696], [6.463, 9.768, 10.121], [9.48, 6.296, 17.058], [7.872, 10.32, 14.806], [7.337, 6.514, 12.875], [8.924, 0.196, 16.69], [0.392, 10.049, 19.083], [7.61, 7.385, 18.9], [5.696, 8.704, 18.959], [0.328, 2.419, 19.05], [2.435, 3.613, 17.143], [1.129, 6.51, 16.176], [3.762, 1.355, 12.256], [3.851, 2.203, 16.512], [3.799, 2.161, 18.962], [7.601, 3.232, 15.506], [1.21, 5.306, 13.834]]}, "structure_after_r2SCAN": {"cell_angstrom": [10.5, 10.5, 30.0], "elements": "Si Si O O O Si O Si Si O O Si O O Si O O O O O O Si O O Si Si Si Si O O O Si O O O O Si O Si O O O O O Si O O O Si O O Si O Si O O Si O O O Si O Si O O O O O Si O Si O O O O Hf O Hf O Hf O O Hf O Hf Hf O O Hf O O O Hf O Hf O Hf O O O Hf O Hf O Hf Hf O Hf O O O O O O O O O O O O Hf O O O O Hf Hf O O Hf O O O Hf Hf Hf O Hf O O Hf O O O O O Ba Bi O Ba Bi O O Bi O O O Ba Bi O Ba O", "tags": "011011000100011110110110101111011001110111111100100100111010000011000100212111112222122221121212211111221112212111212121221212121222212221112211111111111111111111", "positions_angstrom": [[5.265, 9.789, 6.385], [7.409, 5.908, 9.401], [3.841, 5.68, 15.49], [4.364, 3.748, 6.79], [8.517, 5.386, 10.524], [1.226, 4.118, 12.757], [2.082, 4.79, 7.44], [4.171, 7.804, 8.398], [0.012, 1.104, 7.112], [1.649, 0.165, 13.537], [4.382, 6.175, 8.118], [0.307, 8.926, 6.12], [2.952, 1.602, 7.595], [7.95, 3.657, 12.973], [9.498, 9.456, 10.944], [0.198, 4.408, 11.577], [3.296, 6.548, 11.524], [5.263, 8.869, 7.762], [6.269, 2.8, 11.049], [0.508, 9.364, 11.512], [6.665, 4.502, 8.91], [1.495, 9.219, 12.758], [1.772, 2.945, 9.317], [0.81, 10.486, 6.224], [8.323, 0.096, 13.22], [8.231, 9.89, 6.357], [0.631, 6.653, 14.499], [4.03, 8.012, 11.504], [2.716, 3.985, 12.124], [9.706, 0.949, 13.143], [0.596, 0.721, 8.61], [4.925, 4.865, 14.59], [8.856, 2.817, 10.63], [3.448, 6.298, 5.749], [4.139, 8.991, 5.459], [7.302, 1.094, 12.414], [0.515, 1.254, 14.029], [4.909, 5.188, 12.937], [2.056, 1.378, 8.928], [2.987, 9.038, 12.224], [9.307, 8.152, 9.964], [8.823, 0.166, 10.246], [6.476, 6.972, 10.082], [4.539, 3.254, 14.561], [9.642, 4.218, 10.367], [1.074, 2.709, 13.552], [1.498, 8.148, 5.329], [10.365, 4.466, 8.917], [7.722, 2.62, 11.813], [6.758, 9.815, 5.698], [2.825, 8.132, 7.54], [5.691, 3.568, 9.754], [8.307, 6.558, 8.21], [2.994, 7.885, 5.932], [4.01, 8.333, 9.892], [2.904, 0.74, 10.11], [3.864, 5.064, 11.717], [8.932, 0.849, 6.749], [9.531, 6.486, 14.68], [9.318, 9.075, 5.431], [3.603, 5.219, 7.01], [0.397, 2.699, 7.001], [4.455, 2.186, 7.396], [5.073, 0.924, 6.559], [4.452, 4.41, 10.362], [8.546, 9.206, 12.358], [5.297, 2.321, 8.795], [10.45, 8.149, 7.539], [1.056, 3.74, 8.11], [5.426, 8.367, 12.149], [9.045, 8.014, 8.368], [8.076, 9.159, 7.79], [2.216, 5.843, 24.434], [9.414, 8.842, 17.008], [9.212, 5.843, 24.431], [9.255, 8.758, 19.232], [3.34, 7.305, 18.336], [3.92, 6.118, 20.365], [3.98, 4.847, 18.777], [7.459, 0.91, 20.355], [9.205, 3.034, 24.49], [2.211, 0.593, 24.44], [0.463, 1.885, 24.068], [0.467, 0.631, 22.485], [9.078, 3.486, 19.046], [9.218, 9.722, 22.971], [9.217, 0.594, 24.442], [0.462, 3.358, 22.682], [3.964, 7.133, 24.066], [9.37, 4.762, 20.634], [5.615, 4.775, 20.827], [5.713, 8.283, 24.494], [7.444, 6.19, 20.346], [5.709, 0.593, 24.427], [2.755, 5.732, 17.151], [7.472, 0.626, 22.484], [2.215, 4.471, 22.963], [1.165, 5.215, 18.61], [2.227, 4.72, 20.834], [7.349, 4.789, 18.952], [5.724, 3.466, 19.087], [5.726, 9.974, 20.677], [9.209, 4.468, 22.965], [7.45, 5.879, 22.484], [0.533, 6.175, 20.371], [3.925, 0.835, 20.347], [1.046, 8.041, 13.769], [5.707, 4.473, 22.967], [2.216, 3.035, 24.491], [5.592, 3.182, 17.059], [2.214, 8.285, 24.492], [9.152, 2.031, 20.628], [2.196, 9.986, 20.868], [3.706, 10.016, 18.799], [7.468, 8.604, 22.682], [9.21, 10.013, 20.854], [5.709, 5.841, 24.445], [7.658, 10.13, 18.77], [3.952, 0.624, 22.479], [0.421, 7.59, 18.83], [5.715, 9.714, 22.963], [5.706, 3.033, 24.491], [9.242, 7.271, 20.687], [3.965, 8.6, 22.674], [9.34, 4.227, 17.16], [3.959, 1.884, 24.06], [2.186, 3.435, 19.164], [3.961, 3.347, 22.666], [5.598, 7.261, 20.274], [7.463, 7.132, 24.068], [0.467, 8.604, 22.672], [0.468, 5.88, 22.479], [7.456, 3.353, 22.672], [0.416, 0.992, 20.408], [0.467, 7.137, 24.062], [2.216, 9.721, 22.965], [3.968, 5.876, 22.483], [2.107, 8.799, 19.218], [7.493, 2.279, 18.733], [6.406, 5.318, 14.974], [7.459, 1.887, 24.062], [9.219, 8.283, 24.494], [2.247, 7.335, 20.675], [2.206, 1.993, 20.65], [0.236, 1.106, 15.581], [5.696, 2.003, 20.53], [6.47, 9.78, 10.114], [9.524, 6.367, 16.923], [7.884, 10.37, 14.744], [7.382, 6.548, 12.829], [8.991, 0.251, 16.606], [0.476, 10.145, 18.9], [7.682, 7.48, 18.748], [5.772, 8.792, 18.762], [0.412, 2.5, 18.895], [2.492, 3.673, 16.999], [1.167, 6.588, 16.059], [3.796, 1.442, 12.248], [3.896, 2.242, 16.402], [3.879, 2.242, 18.803], [7.685, 3.268, 15.454], [1.259, 5.382, 13.734]]}, "run_times": ["melt and quench of 2 cells with the learned potential PET-MAD, 64 runs (162 atoms): 2,281 to 5,493 s each on 4 vCPUs (AMD EPYC, Intel Xeon).", "r²SCAN relaxation, 128 runs (162 atoms): 98 to 1,058 s each on 16 vCPUs (AMD EPYC, Intel Xeon).", "HSE06 single point, 4 runs (162 atoms): 398 to 1,083 s each on 16 vCPUs (AMD EPYC, Intel Xeon)."]}